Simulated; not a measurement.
{"formula": "LaNi2Si3", "space_group": "I4/mmm", "property": "optical response and colour of a metal", "method": {"name": "r²SCAN", "program": "dft", "known_error": "In our tests on 21 metals, its reflectance near 633 nm missed the measured one by 4 percentage points in the median, but by 19 to 28 in copper, TiN and AuAl₂, and in an earlier test by 38 in VN."}, "notes": ["The spectrum is that of independent particles, without local fields or spin–orbit coupling. The free electrons' damping isn't calculated, but taken as 0.1 eV. The transitions between bands are smeared by 0.1 eV, and their lifetimes, which would smooth peaks and dips, are left out.", "A reflectance is a flat surface's at normal incidence, and the colour is that of its mirror reflection in daylight. They and ε are means over polarisations. The film is free-standing and has that mean ε, and the sunlight is AM1.5G. The sphere is far smaller than the wavelength, and a value for a range is a mean over photon energy.", "r²SCAN misplaces the f levels of La, so the transitions from or to them are unreliable.", "The lowest plasmon is taken as the first energy at which ε₁ rises through zero with an ε₂ under 2, or under 5 if that zero is sharp. The strongest peak of energy loss can lie far higher. Over 8 eV ε₁ often grazes zero, so the plasmon can be many eV wide, and another zero could have counted. Its energy hasn't been tested against measurement."], "structure": {"cell": {"a": 4.024, "c": 24.207}, "sites": [["La", "4e", 0, 0, 0.1498], ["Ni", "4d", 0, 0.5, 0.25], ["Ni", "4e", 0, 0, 0.405], ["Si", "4e", 0, 0, 0.2999], ["Si", "8g", 0, 0.5, 0.0488]], "relaxed_in": "r²SCAN", "starting_structure": "a calculated one from the Alexandria database"}, "values": {"unscreened_plasma_energy_of_free_electrons_eV": 4.01, "least_unscreened_plasma_energy_over_polarisations_eV": 2.36, "polarisation_of_plasmon_and_onset": "across c", "lowest_plasmon_eV": 15.5, "interband_onset_eV": null, "reflectance_percent": {"450 nm": 44, "550 nm": 44, "633 nm": 44, "650 nm": 45}, "permittivity_at_633_nm": {"ε1": 1.3, "ε2": 13}, "interband_ε2": {"0.5 eV": 68, "0.75 eV": 40, "1 eV": 27, "1.25 eV": 18, "1.5 eV": 17, "2 eV": 13, "3 eV": 13, "5 eV": 9.9}, "colour_CIELAB": {"L*": 72, "a*": 0, "b*": 0, "C*": 1}, "sunlight_absorbed_by_an_opaque_piece_percent": 46, "daylight_through_a_10_nm_film_percent": 34, "width_of_hyperbolic_range_eV": 0.0, "absorption_of_a_small_sphere_in_water_um2_per_um3": {"400 to 700 nm": 15, "700 to 1350 nm": 7.9}, "mean_interband_ε2_from_800_to_2500_nm": 31}, "ground_state": {"method": "r²SCAN", "program": "dft", "energy_above_hull_meV_per_atom": 100, "magnetic_order": "none"}, "notes_on_the_results": {"notes": ["The free electrons' plasma energy is 4.01 eV (4.6 across c and 2.4 along c). The plasmon is given for light polarised across c, where the crystal conducts best. That polarisation's ε₁ first rises through zero at 2.00 eV, but with an ε₂ of 15 that is too damped to count as a plasmon. The lowest zero that is sharp, or has little loss, is the plasmon at 15.50 eV.", "For light polarised across c, the ε₂ of the transitions between bands is already over 1 at 0.3 eV, the lowest energy that is looked at, so no onset is given. A clear window, in which it stays under 1 just above the plasmon, is looked for only where the plasmon lies under 5 eV.", "At 633 nm, by axis, ε is −0.57 + 16i across c and 4.9 + 7.6i along c. Depending on the polarisation, it reflects 50% across c and 31% along c, a contrast of 19 points.", "The absorption of a small sphere of it in water has no strong, clear peak between 0.5 and 5 eV, but rises to 49 μm² per μm³ by 5 eV. The sphere's plasmon needs ε₁ near −3.5 and a small ε₂.", "From 3.29 eV to 3.74 eV, ε₁ is negative for one polarisation and positive for another, and that is the widest of several such stretches. But to count as hyperbolic it has to be larger in size than ε₂ in both, and no such range is 0.05 eV wide. Within that stretch it comes nearest at 3.48 eV, where ε is −0.88 + 12i across c and 6.6 + 14i along c."]}, "run_times": {"this_property": ["r²SCAN single point with independent-particle optics (12 atoms, 324 k-points, 162-point k-mesh for the optics, 165 bands, k·p interpolation between the k-points): 2.8 min on 4 vCPUs (Intel Xeon)."]}}